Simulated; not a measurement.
{"formula": "MnO", "space_group": "R-3m", "property": "the elastic constants, and the bulk, shear and Young's moduli", "method": {"name": "small strains, starting from the crystal as relaxed in vdW-DF3-opt2", "program": "VASP 6.6.1", "run_in": "vdW-DF3-opt2", "as_run": ["VASP strained the relaxed crystal, in vdW-DF3-opt2."], "by_quantity": ["elastic constant C₁₁, elastic constant C₁₂, elastic constant C₁₃, elastic constant C₃₃, elastic constant C₄₄, elastic constant C₆₆: vdW-DF3-opt2; in the listed cell's axes, as a mean over any domains of the calculated R-3m structure"], "in_general": "The cell is strained slightly along each independent direction, its atoms are relaxed, and the elastic constants are read from the stresses, in the ground state's own method and magnetic order. The moduli are Hill's means for a dense polycrystal at 0 K. They say how a perfect crystal gives at first, and nothing of when it yields or breaks. Our DFT code, VASP or ABINIT gives the forces and stresses, and our own scripts fit the constants to them. Outside our DFT code they also relax the atoms, and they correct VASP's stress for its cutoff."}, "notes": ["VASP strained the relaxed crystal, in vdW-DF3-opt2."], "values": {"bulk_modulus_in_GPa": 157, "shear_modulus_in_GPa": 50, "Young's_modulus_in_GPa": 135}, "structure": {"cell": {"a": 3.158, "c": 7.356}, "sites": [["Mn", "3a", 0, 0, 0], ["O", "3b", 0, 0, 0.5]], "relaxed_in": "vdW-DF3-opt2", "starting_structure": "a measured one from the Crystallography Open Database"}, "notes_on_the_results": {"notes": ["Elastic constants in GPa (atoms relaxed under strains of about 1%, x along a and y in the plane of a and b): C₁₁ = 257, C₁₂ = 138, C₁₃ = 111, C₃₃ = 198, C₄₄ = 39.6, C₁₄ = 7.9.", "A polycrystal, by Hill's mean: bulk modulus 157 GPa, shear modulus 49.6 GPa, Young's modulus 135 GPa, Poisson's ratio 0.36."]}, "run_times": {"this_calculation": ["The learned potential PET-OMat, finite-difference Hessian to precondition DFT's relaxation, 5 runs (4 atoms): 2 to 3 s each on 4 vCPUs (AMD EPYC), summing to 12 s.", "VASP, vdW-DF3-opt2 relaxation in a fixed cell for the elastic constants, 5 runs (4 atoms, 500 k-points, spin-polarised, 1 step): 41 to 62 s each on 16 vCPUs, summing to 4.4 min.", "Together these used 71 vCPU-minutes."]}}